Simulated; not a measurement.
{"formula": "Zr4N", "space_group": "Cmce", "property": "electric field gradients and quadrupole couplings", "method": {"name": "r²SCAN", "program": "dft", "known_error": "In our tests on 74 crystals, 83 quadrupole couplings of various elements lay typically 10% from the measured ones, and within 25% four times in five, though small ones can be far off."}, "notes": ["The gradients are for atoms at rest. Vzz is the tensor's principal value of largest size. A coupling is the size of eQVzz/h, for the isotope's tabulated quadrupole moment Q (Stone, IAEA, INDC(NDS)-0833, 2021). A site's number counts its element's sites in the structure's order."], "caution": "Some of these results are doubtful; see the notes after them.", "structure": {"cell": {"a": 6.465, "b": 11.485, "c": 5.259}, "sites": [["Zr", "8e", 0.25, 0.0726, 0.25], ["Zr", "8f", 0, 0.1668, 0.77], ["N", "4a", 0, 0, 0]], "relaxed_in": "r²SCAN", "starting_structure": "a calculated one from the Alexandria database"}, "values": {"sites": {"Zr1": {"Vzz_1e21_V_per_m2": -10.6, "asymmetry": 0.8, "isotope": "91Zr", "quadrupole_coupling_size_MHz": 45.2, "highest_NQR_line_MHz": 12.4}, "Zr2": {"Vzz_1e21_V_per_m2": -8.22, "asymmetry": 0.31, "isotope": "91Zr", "quadrupole_coupling_size_MHz": 35.0, "highest_NQR_line_MHz": 10.3}, "N": {"Vzz_1e21_V_per_m2": 0.34, "asymmetry": 0.41, "Vzz_axis": "at 73° to its shortest bond (to Zr)", "isotope": "14N", "quadrupole_coupling_size_MHz": 0.166, "highest_NQR_line_MHz": 0.142}}}, "ground_state": {"method": "r²SCAN", "program": "dft", "energy_above_hull_meV_per_atom": 0, "magnetic_order": "none"}, "notes_on_the_results": {"notes": ["By Löwdin's projections, N's p orbital along the axis of Vzz holds 1.40 electrons, and the two across it 1.40 each on average. These counts move charge from anions to cations, so they compare only between sites with like neighbours, and to about 0.03 electron. In our tests an imbalance of under 0.2 electron followed the gradient poorly.", "At Zr1 and Zr2, a coarser mesh of k-points may change the gradient by up to a quarter, or by 0.04 × 10²¹ V/m² where it is small."]}, "run_times": {"this_property": ["r²SCAN single point with electric field gradients, 2 runs (10 atoms): 10 s (960 k-points) and 15 s (2,048 k-points) on 16 vCPUs (AMD EPYC).", "r²SCAN single point (10 atoms, 504 k-points): 21 s on 4 vCPUs (AMD EPYC).", "Together these used 8.1 vCPU-minutes."]}}